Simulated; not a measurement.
{"formula": "Ba3AsN", "space_group": "Pm-3m", "property": "relaxed structure and formation energy", "method": {"name": "r²SCAN+rVV10", "program": "dft"}, "notes": ["A learned potential took the relaxation's first steps, and DFT finished it. No distortion of lower symmetry was looked for, except any that an order of spins or orbitals brings, so the crystal may be unstable against one.", "The hull is built from a list of measured and predicted phases of these elements, in the same method. Most of those were relaxed by a learned potential and then loosely by DFT, which in a few left the potential's cell as it was.", "The formation energy is relative to bcc Ba, grey As and N₂ molecules.", "The relaxed crystal is itself among the listed phases, one from the Materials Project."], "caution": "Some of these results are doubtful; see the notes after them.", "structure": {"cell": {"a": 5.384}, "sites": [["Ba", "3c", 0, 0.5, 0.5], ["As", "1a", 0, 0, 0], ["N", "1b", 0.5, 0.5, 0.5]], "relaxed_in": "r²SCAN+rVV10", "before_relaxation": {"source": "a calculated one from the Materials Project", "space_group": "Pm-3m", "cell": {"a": 5.488}, "sites": [["Ba", "3c", 0, 0.5, 0.5], ["As", "1a", 0, 0, 0], ["N", "1b", 0.5, 0.5, 0.5]]}}, "values": {"formation_energy_eV_per_atom": -0.984, "energy_above_hull_meV_per_atom": 84, "cohesive_energy_eV_per_atom": 3.89, "band_gap_eV": 0.14, "gap_is_direct": true, "least_direct_gap_eV": 0.14, "density_g_per_cm3": 5.33, "volume_Å3_per_atom": 31.21, "magnetic_order": "none", "dimensions_of_bonding": 3, "is_polar": false, "nearest_neighbours_Å": {"Ba–N": 2.69, "Ba–As": 3.81}, "neighbours": {"Ba": "2 N at 2.69 Å (180° apart), 8 Ba at 3.81 Å and 4 As at 3.81 Å [BaN₂As₄ octahedron, uneven bonds]", "As": "12 Ba at 3.81 Å", "N": "6 Ba at 2.69 Å"}, "lowest_mixture_of_other_formulas": [{"formula": "Ba20As13", "space_group": "Fdd2", "share_of_atoms": 0.508, "formation_energy_eV_per_atom": -1.345, "structure_is_from": "the Materials Project"}, {"formula": "Ba12N7", "space_group": "P2/m", "share_of_atoms": 0.43, "formation_energy_eV_per_atom": -0.672, "structure_is_from": "our own calculations"}, {"formula": "BaN2", "space_group": "C2/c", "share_of_atoms": 0.062, "formation_energy_eV_per_atom": -0.758, "structure_is_from": "the Materials Project"}], "energy_above_that_mixture_meV_per_atom": 35}, "notes_on_the_results": {"notes": ["With a gap as narrow as this crystal's, r²SCAN+rVV10 can put the wrong valley lowest, as it does in Ge.", "Through its 4 As and 2 N, Ba shares faces with 8 Ba, edges with 4 Ba, and corners with 22 Ba (Ba–N/As–Ba 120 to 180°).", "The crystal lies 84 meV per atom above another structure of this formula, one built by analogy with a form of Ba₃SbN, in space group P6_3/mmc. That structure has a formation energy of −1.068 eV per atom and 29.9 Å³ per atom, and is listed with 10 atoms in its primitive cell. On its own mesh of k-points, that structure's gap is 1.1 eV in r²SCAN+rVV10.", "No moments survive from a start with parallel spins.", "The band gap is direct, at Γ.", "In r²SCAN+rVV10, a gap as narrow as this crystal's is often half the real one, or less."], "on_the_method": {"known_error": "On compounds with a large volume per atom in our tests, it missed measured formation enthalpies by 0.06 eV per atom and volumes by 1.7% on average. Its competing phases and elements may have used any of our builds. Put on one zero, their energies agreed within 0.13 meV per atom in nine of ten, but about one magnetic run in fifty ended in another state."}}, "run_times": {"relaxation_and_ground_state": ["The learned potential PET-MAD, first guess at the structure, which DFT may not use (5 atoms): 11 s on 4 vCPUs (AMD EPYC).", "r²SCAN+rVV10 single point, 3 runs (5 atoms): from 4 s (5×5×5 k-mesh, light settings) to 8 s (54 k-points, spin-polarised) on 4 vCPUs (Intel Xeon), summing to 19 s.", "r²SCAN+rVV10 relaxation, 2 runs (5 atoms): 9 s (256 k-points, 3 steps) and 10 s (128 k-points, 4 steps) on 4 vCPUs (Intel Xeon).", "r²SCAN+rVV10 single point with band energies, 3 runs (5 atoms, 128 k-points): from 6 s (bands at 2 k-points) to 11 s (bands at 48 k-points) on 4 vCPUs (Intel Xeon), summing to 24 s.", "Together these used 4.9 vCPU-minutes."]}}